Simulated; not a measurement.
{"formula": "InVO4", "space_group": "Cmcm", "property": "point defect", "of": {"defect": "Si on V's site"}, "method": {"name": "HSE06 supercell at one k-point, with the atoms held where r²SCAN left them after a search in PBEsol, and corrected for its size", "program": "VASP 6.6.1, with our DFT code for the band gap and the permittivities, and pydefect 0.10.1 for the correction", "known_error": "Only two deep acceptors' levels were checked, which were 0.06 and 0.13 eV deeper than measured; it binds localised holes less deeply than our study in r²SCAN, by up to 2 eV in the widest gaps."}, "notes": ["Charges from +1 to −1 were calculated, in a supercell of 72 atoms whose images lie 9.6 Å apart. There, at one mean-value k-point, away from Γ, VASP relaxed seven defect structures with PBEsol, and then, with r²SCAN, the best at each charge that the defect held. A relaxation stops, often at its first step in the second functional, once it is predicted to gain under 4 meV more in the first or 8 meV in the second, and that gain is counted. One that runs out of steps may have up to 50 meV left. The size correction (after Kumagai and Oba) uses a static permittivity of 7.9 to 10.8 by axis.", "Each charge's spin was chosen in PBEsol, at a k-point that splits degenerate levels, so a higher one may be the true one. Only the nearest neighbours are listed, so longer bonds may be left out.", "In such a compound of V, HSE06's gap may be too wide as well as too narrow, and the levels' depths err with it.", "The remaining notes are on the crystal's structure and ground state.", "In our tests on thirteen oxides of pentavalent V, the gap in r²SCAN was from 13% narrower than the measured one to 30% wider, and more often wider."], "caution": "Some of these results are doubtful; see the notes after them.", "values": {"host_band_gap_eV": 4.71, "stable_charges": null, "transition_levels": [{"charges": "+1/0", "above_valence_band_eV": null, "below_conduction_band_eV": null}, {"charges": "0/-1", "above_valence_band_eV": 1.33, "below_conduction_band_eV": 3.38}]}, "structure": {"cell": {"a": 5.745, "b": 8.523, "c": 6.645}, "sites": [["In", "4a", 0, 0, 0], ["V", "4c", 0, 0.3599, 0.25], ["O", "8f", 0, 0.248, 0.0458], ["O", "8g", 0.2431, 0.9752, 0.25]], "relaxed_in": "r²SCAN", "starting_structure": "a measured one from the Crystallography Open Database"}, "ground_state": {"method": "r²SCAN", "program": "our DFT code", "energy_above_hull_meV_per_atom": 0, "magnetic_order": "none"}, "notes_on_the_results": {"notes": ["VASP then ran HSE06 on three of the defect's structures and on the perfect cell, with the atoms held. Those are the states that were stable in r²SCAN or might become so, and the hybrid hasn't tested any other charge. The valence-band top is the perfect cell's highest level, moved by r²SCAN's step from its k-point to the true top, and the gap of 4.7 eV is HSE06's by our DFT code.", "The study in r²SCAN has these doubts. At a charge of +1, but for the move of the valence-band top to HSE06's, holes are bound hardly more deeply than in the perfect crystal, if at all, and may lie on the host. So that charge isn't counted. By this method a hole also traps itself in the perfect crystal, by 0.33 eV, so no more than the rest of its depth binds it to the defect. Whether a charge more positive than 0 is stable isn't known, since that turns on an energy that this method can't give. The hybrid ran only on its structures, so a level beside a charge of +1 isn't settled here either.", "As the Fermi level rises through the gap, the defect's charge seems to go from +1 to 0, then −1. (+1/0) isn't settled, and came out 0.61 eV above the valence-band top and 4.10 eV below the conduction-band bottom. (0/−1) lies 1.33 eV above the valence-band top and 3.38 eV below the conduction-band bottom.", "Counting from the valence-band top, the study from r²SCAN's energies, in the same gap, has (+1/0) unsettled at 0.21 eV; (0/−1) at 1.87 eV. That study's energy at a charge of 0 isn't plain r²SCAN's, whose self-interaction tends to spread a carrier. The trapped hole's energy is taken from its orbital, as calculated in the same structure without that carrier. Not all of that study's levels are settled.", "At a charge of −1, it has 4 O at 1.61 to 1.68 Å, where V had 4 O at 1.66 to 1.77 Å. At a charge of 0, with one unpaired electron and 78% of the atoms' spin on one O, it has 4 O at 1.58 to 1.69 Å, where V had 4 O at 1.66 to 1.77 Å. At a charge of +1, with two unpaired electrons and 74% of the atoms' spin on two O, it has 4 O at 1.61 to 1.66 Å, where V had 4 O at 1.66 to 1.77 Å.", "At a charge of +1, HSE06 leaves a force of 1.2 eV/Å, net of any in the perfect cell, on an atom, so that state might gain up to some tenths of an eV by relaxing. With self-interaction taken out, the study in r²SCAN traps a hole 1.87 eV from the valence-band top, at a charge of 0. Methods can differ by half an eV or more on such a carrier, even on one structure."]}, "run_times": {"this_property": ["Our DFT code, r²SCAN single point (12 atoms, 60 k-points): 9 s on 4 vCPUs (Intel Xeon Platinum 8375C).", "Our DFT code, HSE06 single point with band energies (12 atoms, 45 k-points, bands at 1 k-point): 47 s on 16 vCPUs (Intel Xeon).", "Our DFT code, r²SCAN single point with band energies (12 atoms, 180 k-points, bands at 4 k-points): 18 s on 4 vCPUs (Intel Xeon).", "Our DFT code, r²SCAN DFPT Γ-point phonons, permittivity and Born charges with their ground state (12 atoms, 60 k-points, further k-points of its own for the field's response): 28 s on 16 vCPUs (AMD EPYC).", "pydefect, finite-size charge corrections, 15 runs: 2 to 4 s each on 4 vCPUs (AMD EPYC), summing to 38 s.", "Its runs, timed or not, include those on the perfect crystal, and the semilocal search for the defect's structures."]}}